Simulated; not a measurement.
{"series": "Atoms on a site of Mo, in monolayer MoSSe", "what_changes": "what is put in", "about": "These values are gathered from the members' own records, and the series may have further members that aren't given here. A pair of members is compared in the methods that have both. The methods disagree on it if two put it in opposite orders, each by more than any stated margin, and it's otherwise too close to tell if one is within that margin. Signs are counted likewise. A percentage is null where the mean size is within the margin. Agreement between methods doesn't show that they're right.", "quantities": [{"quantity": "the neutral defect's formation energy, with every element from its own phase, in eV", "methods_and_checks": ["Plane-wave DFT, of single defects or pairs in free-standing monolayers, in cells of 72 to 252 sites at Γ, with no spin–orbit coupling. Each charge's lowest shape and spin was searched for, and charged cells are corrected to a lone defect. HSE06, r²SCAN+rVV10 and rev-vdW-DF2 are relaxed on their own lattices. The screened hybrid, whose exact exchange follows the sheet's screening, is a single point on HSE06's structure. X_Y is X on a site of Y, v a vacancy, ad an adatom and i an interstitial. The levels missed their lab check, by about 15% of the gap against 12 that were measured on substrates, and ordered those no better than chance. HSE06's type of doping was right in 24 of 26 cases. No formation energy was checked against a measurement."], "members": [{"member": "v_Mo", "HSE06": 7.09, "r²SCAN+rVV10": 6.64, "rev-vdW-DF2": 6.25}, {"member": "Al_Mo", "HSE06": 3.05, "r²SCAN+rVV10": 2.83, "rev-vdW-DF2": 2.93}, {"member": "S_Mo", "HSE06": 6.48, "r²SCAN+rVV10": 5.86, "rev-vdW-DF2": 5.43}, {"member": "Ti_Mo", "HSE06": -0.22, "r²SCAN+rVV10": -0.39, "rev-vdW-DF2": -0.21}, {"member": "Cr_Mo", "note": "Its reservoir is a metal that HSE06 suits poorly.", "HSE06": 1.66, "r²SCAN+rVV10": 1.07, "rev-vdW-DF2": 0.75}, {"member": "Mn_Mo", "note": "Its reservoir is a metal that HSE06 suits poorly.", "HSE06": 2.61, "r²SCAN+rVV10": 1.89, "rev-vdW-DF2": 1.76}, {"member": "Fe_Mo", "note": "Its reservoir is a metal that HSE06 suits poorly.", "HSE06": 3.34, "r²SCAN+rVV10": 3.22, "rev-vdW-DF2": 2.69}, {"member": "Co_Mo", "note": "Its reservoir is a metal that HSE06 suits poorly.", "HSE06": 4.06, "r²SCAN+rVV10": 3.8, "rev-vdW-DF2": 3.59}, {"member": "Se_Mo", "HSE06": 6.39, "r²SCAN+rVV10": 5.9, "rev-vdW-DF2": 5.54}, {"member": "Y_Mo", "HSE06": 0.71, "r²SCAN+rVV10": 0.31, "rev-vdW-DF2": 0.53}, {"member": "Zr_Mo", "HSE06": -0.48, "r²SCAN+rVV10": -0.69, "rev-vdW-DF2": -0.47}, {"member": "Nb_Mo", "HSE06": -0.44, "r²SCAN+rVV10": -0.46, "rev-vdW-DF2": -0.29}, {"member": "Ru_Mo", "note": "Its reservoir is a metal that HSE06 suits poorly.", "HSE06": 2.44, "r²SCAN+rVV10": 2.65, "rev-vdW-DF2": 2.57}, {"member": "Sn_Mo", "HSE06": 5.1, "r²SCAN+rVV10": 4.72, "rev-vdW-DF2": 4.8}, {"member": "Hf_Mo", "HSE06": -0.35, "r²SCAN+rVV10": -0.58, "rev-vdW-DF2": -0.33}, {"member": "Ta_Mo", "HSE06": -0.36, "r²SCAN+rVV10": -0.35, "rev-vdW-DF2": -0.2}, {"member": "W_Mo", "HSE06": 0.25, "r²SCAN+rVV10": 0.31, "rev-vdW-DF2": 0.26}, {"member": "Re_Mo", "note": "Its reservoir is a metal that HSE06 suits poorly.", "HSE06": 1.82, "r²SCAN+rVV10": 1.9, "rev-vdW-DF2": 1.86}], "agreement": {"margin": 0.1, "all methods": {"on_each_member's_sign": {"agree": 18, "disagree": 0}, "on_each_pair's_order": {"agree": 142, "disagree": 2, "too_close_to_tell": 9}}, "r²SCAN+rVV10 against HSE06": {"on_each_member's_sign": {"agree": 18, "disagree": 0}, "on_each_pair's_order": {"agree": 143, "disagree": 1, "too_close_to_tell": 9}, "mean_difference": -0.251, "mean_absolute_difference_as_percent_of_the_mean_size": 11.2, "mean_absolute_difference_in_changes_between_members_as_percent_of_their_mean_size": 10.4}, "rev-vdW-DF2 against HSE06": {"on_each_member's_sign": {"agree": 18, "disagree": 0}, "on_each_pair's_order": {"agree": 143, "disagree": 2, "too_close_to_tell": 8}, "mean_difference": -0.316, "mean_absolute_difference_as_percent_of_the_mean_size": 14.4, "mean_absolute_difference_in_changes_between_members_as_percent_of_their_mean_size": 16.4}}}, {"quantity": "the (+1/0) level, in eV above the middle of each method's own gap", "methods_and_checks": ["Plane-wave DFT, of single defects or pairs in free-standing monolayers, in cells of 72 to 252 sites at Γ, with no spin–orbit coupling. Each charge's lowest shape and spin was searched for, and charged cells are corrected to a lone defect. HSE06, r²SCAN+rVV10 and rev-vdW-DF2 are relaxed on their own lattices. The screened hybrid, whose exact exchange follows the sheet's screening, is a single point on HSE06's structure. X_Y is X on a site of Y, v a vacancy, ad an adatom and i an interstitial. The levels missed their lab check, by about 15% of the gap against 12 that were measured on substrates, and ordered those no better than chance. HSE06's type of doping was right in 24 of 26 cases. No formation energy was checked against a measurement."], "members": [{"member": "v_Mo", "note": "HSE06's gap is 2.10 eV. At the charge +1, r²SCAN+rVV10 has another shape or spin than HSE06, and rev-vdW-DF2 starts from that.", "HSE06": -0.9, "screened hybrid": -0.89, "r²SCAN+rVV10": -0.82, "rev-vdW-DF2": -0.79}, {"member": "Al_Mo", "note": "HSE06's gap is 2.10 eV.", "HSE06": -1.01, "screened hybrid": -0.97, "r²SCAN+rVV10": -0.94, "rev-vdW-DF2": -0.85}, {"member": "S_Mo", "note": "HSE06's gap is 2.10 eV.", "HSE06": -0.77, "screened hybrid": -0.75, "r²SCAN+rVV10": -0.79, "rev-vdW-DF2": -0.82}, {"member": "Ti_Mo", "note": "HSE06's gap is 2.10 eV.", "HSE06": -1.02, "screened hybrid": -1.0, "r²SCAN+rVV10": -0.98, "rev-vdW-DF2": -1.01}, {"member": "Cr_Mo", "note": "HSE06's gap is 2.10 eV.", "HSE06": -1.14, "screened hybrid": -1.14, "r²SCAN+rVV10": -1.07}, {"member": "Mn_Mo", "note": "HSE06's gap is 2.10 eV.", "HSE06": -0.41, "screened hybrid": -0.37, "r²SCAN+rVV10": -0.37, "rev-vdW-DF2": -0.23}, {"member": "Fe_Mo", "note": "HSE06's gap is 2.10 eV.", "HSE06": -0.82, "screened hybrid": -0.6, "r²SCAN+rVV10": -0.48, "rev-vdW-DF2": -0.38}, {"member": "Co_Mo", "note": "HSE06's gap is 2.10 eV.", "HSE06": -0.69, "screened hybrid": -0.61, "r²SCAN+rVV10": -0.52, "rev-vdW-DF2": -0.43}, {"member": "Se_Mo", "note": "HSE06's gap is 2.10 eV.", "HSE06": -0.74, "screened hybrid": -0.72, "r²SCAN+rVV10": -0.73, "rev-vdW-DF2": -0.79}, {"member": "Y_Mo", "note": "HSE06's gap is 2.10 eV. At the charge +1, r²SCAN+rVV10 has another shape or spin than HSE06, and rev-vdW-DF2 starts from that.", "HSE06": -1.05, "screened hybrid": -1.01, "r²SCAN+rVV10": -0.96, "rev-vdW-DF2": -0.92}, {"member": "Zr_Mo", "note": "HSE06's gap is 2.10 eV.", "HSE06": -1.03, "screened hybrid": -1.01, "r²SCAN+rVV10": -1.0, "rev-vdW-DF2": -1.03}, {"member": "Nb_Mo", "note": "HSE06's gap is 2.10 eV.", "HSE06": -1.22, "screened hybrid": -1.17, "r²SCAN+rVV10": -1.09}, {"member": "Ru_Mo", "note": "HSE06's gap is 2.10 eV.", "HSE06": -0.21, "screened hybrid": -0.13, "r²SCAN+rVV10": -0.14, "rev-vdW-DF2": -0.2}, {"member": "Sn_Mo", "note": "HSE06's gap is 2.10 eV.", "HSE06": -0.65, "screened hybrid": -0.62, "r²SCAN+rVV10": -0.63, "rev-vdW-DF2": -0.69}, {"member": "Hf_Mo", "note": "HSE06's gap is 2.10 eV.", "HSE06": -1.02, "screened hybrid": -1.0, "r²SCAN+rVV10": -0.98, "rev-vdW-DF2": -1.02}, {"member": "Ta_Mo", "note": "HSE06's gap is 2.10 eV.", "HSE06": -1.2, "screened hybrid": -1.15, "r²SCAN+rVV10": -1.07}, {"member": "W_Mo", "note": "No such level was found in or near the gap."}, {"member": "Re_Mo", "note": "HSE06's gap is 2.10 eV.", "HSE06": 0.36, "screened hybrid": 0.39, "r²SCAN+rVV10": 0.33, "rev-vdW-DF2": 0.32}], "agreement": {"margin": 0.1, "all methods": {"on_each_member's_sign": {"agree": 17, "disagree": 0}, "on_each_pair's_order": {"agree": 97, "disagree": 1, "too_close_to_tell": 38}}, "screened hybrid against HSE06": {"on_each_member's_sign": {"agree": 17, "disagree": 0}, "on_each_pair's_order": {"agree": 111, "disagree": 0, "too_close_to_tell": 25}, "mean_difference": 0.0453, "mean_absolute_difference_as_percent_of_the_mean_size": 5.4, "mean_absolute_difference_in_changes_between_members_as_percent_of_their_mean_size": 10.4}, "r²SCAN+rVV10 against HSE06": {"on_each_member's_sign": {"agree": 17, "disagree": 0}, "on_each_pair's_order": {"agree": 103, "disagree": 1, "too_close_to_tell": 32}, "mean_difference": 0.0753, "mean_absolute_difference_as_percent_of_the_mean_size": 9.7, "mean_absolute_difference_in_changes_between_members_as_percent_of_their_mean_size": 20.8}, "rev-vdW-DF2 against HSE06": {"on_each_member's_sign": {"agree": 14, "disagree": 0}, "on_each_pair's_order": {"agree": 63, "disagree": 1, "too_close_to_tell": 27}, "mean_difference": 0.08, "mean_absolute_difference_as_percent_of_the_mean_size": 13.9, "mean_absolute_difference_in_changes_between_members_as_percent_of_their_mean_size": 37.6}}}, {"quantity": "the (0/-1) level, in eV above the middle of each method's own gap", "methods_and_checks": ["Plane-wave DFT, of single defects or pairs in free-standing monolayers, in cells of 72 to 252 sites at Γ, with no spin–orbit coupling. Each charge's lowest shape and spin was searched for, and charged cells are corrected to a lone defect. HSE06, r²SCAN+rVV10 and rev-vdW-DF2 are relaxed on their own lattices. The screened hybrid, whose exact exchange follows the sheet's screening, is a single point on HSE06's structure. X_Y is X on a site of Y, v a vacancy, ad an adatom and i an interstitial. The levels missed their lab check, by about 15% of the gap against 12 that were measured on substrates, and ordered those no better than chance. HSE06's type of doping was right in 24 of 26 cases. No formation energy was checked against a measurement."], "members": [{"member": "v_Mo", "note": "HSE06's gap is 2.10 eV.", "HSE06": 0.04, "screened hybrid": 0.11, "r²SCAN+rVV10": 0.1, "rev-vdW-DF2": 0.2}, {"member": "Al_Mo", "note": "HSE06's gap is 2.10 eV.", "HSE06": 0.17, "screened hybrid": 0.2, "r²SCAN+rVV10": 0.18, "rev-vdW-DF2": 0.12}, {"member": "S_Mo", "note": "HSE06's gap is 2.10 eV.", "HSE06": 0.34, "screened hybrid": 0.37, "r²SCAN+rVV10": 0.41, "rev-vdW-DF2": 0.43}, {"member": "Ti_Mo", "note": "HSE06's gap is 2.10 eV.", "HSE06": -0.16, "screened hybrid": -0.14, "r²SCAN+rVV10": -0.13, "rev-vdW-DF2": -0.16}, {"member": "Cr_Mo", "note": "HSE06's gap is 2.10 eV.", "HSE06": 0.61, "screened hybrid": 0.69, "r²SCAN+rVV10": 0.7, "rev-vdW-DF2": 0.89}, {"member": "Mn_Mo", "note": "HSE06's gap is 2.10 eV.", "HSE06": 0.43, "screened hybrid": 0.48, "r²SCAN+rVV10": 0.48, "rev-vdW-DF2": 0.63}, {"member": "Fe_Mo", "note": "HSE06's gap is 2.10 eV.", "HSE06": 0.33, "screened hybrid": 0.37, "r²SCAN+rVV10": 0.48, "rev-vdW-DF2": 0.54}, {"member": "Co_Mo", "note": "HSE06's gap is 2.10 eV.", "HSE06": 0.25, "screened hybrid": 0.27, "r²SCAN+rVV10": 0.37, "rev-vdW-DF2": 0.48}, {"member": "Se_Mo", "note": "HSE06's gap is 2.10 eV.", "HSE06": 0.32, "screened hybrid": 0.35, "r²SCAN+rVV10": 0.38, "rev-vdW-DF2": 0.39}, {"member": "Y_Mo", "note": "HSE06's gap is 2.10 eV.", "HSE06": -0.04, "screened hybrid": -0.03, "r²SCAN+rVV10": -0.06, "rev-vdW-DF2": -0.15}, {"member": "Zr_Mo", "note": "HSE06's gap is 2.10 eV.", "HSE06": -0.2, "screened hybrid": -0.17, "r²SCAN+rVV10": -0.16, "rev-vdW-DF2": -0.18}, {"member": "Nb_Mo", "note": "HSE06's gap is 2.10 eV.", "HSE06": -0.41, "screened hybrid": -0.37, "r²SCAN+rVV10": -0.32, "rev-vdW-DF2": -0.35}, {"member": "Ru_Mo", "note": "HSE06's gap is 2.10 eV.", "HSE06": 0.89, "screened hybrid": 0.93, "r²SCAN+rVV10": 0.87, "rev-vdW-DF2": 0.88}, {"member": "Sn_Mo", "note": "HSE06's gap is 2.10 eV.", "HSE06": 0.14, "screened hybrid": 0.17, "r²SCAN+rVV10": 0.14, "rev-vdW-DF2": 0.06}, {"member": "Hf_Mo", "note": "HSE06's gap is 2.10 eV.", "HSE06": -0.18, "screened hybrid": -0.16, "r²SCAN+rVV10": -0.15, "rev-vdW-DF2": -0.18}, {"member": "Ta_Mo", "note": "HSE06's gap is 2.10 eV.", "HSE06": -0.39, "screened hybrid": -0.35, "r²SCAN+rVV10": -0.31, "rev-vdW-DF2": -0.33}, {"member": "W_Mo", "note": "No such level was found in or near the gap."}, {"member": "Re_Mo", "note": "HSE06's gap is 2.10 eV. At the charge -1 the carrier is lower when spread over the cell in r²SCAN+rVV10, where a higher state that holds it is counted.", "HSE06": 1.16, "screened hybrid": 1.19, "r²SCAN+rVV10": 1.11, "rev-vdW-DF2": 1.02}], "agreement": {"margin": 0.1, "all methods": {"on_each_member's_sign": {"agree": 14, "disagree": 0, "too_close_to_tell": 3}, "on_each_pair's_order": {"agree": 113, "disagree": 0, "too_close_to_tell": 23}}, "screened hybrid against HSE06": {"on_each_member's_sign": {"agree": 15, "disagree": 0, "too_close_to_tell": 2}, "on_each_pair's_order": {"agree": 118, "disagree": 0, "too_close_to_tell": 18}, "mean_difference": 0.0359, "mean_absolute_difference_as_percent_of_the_mean_size": 10.1, "mean_absolute_difference_in_changes_between_members_as_percent_of_their_mean_size": 3.9}, "r²SCAN+rVV10 against HSE06": {"on_each_member's_sign": {"agree": 15, "disagree": 0, "too_close_to_tell": 2}, "on_each_pair's_order": {"agree": 115, "disagree": 0, "too_close_to_tell": 21}, "mean_difference": 0.0465, "mean_absolute_difference_as_percent_of_the_mean_size": 16.0, "mean_absolute_difference_in_changes_between_members_as_percent_of_their_mean_size": 12.6}, "rev-vdW-DF2 against HSE06": {"on_each_member's_sign": {"agree": 14, "disagree": 0, "too_close_to_tell": 3}, "on_each_pair's_order": {"agree": 115, "disagree": 0, "too_close_to_tell": 21}, "mean_difference": 0.0582, "mean_absolute_difference_as_percent_of_the_mean_size": 29.2, "mean_absolute_difference_in_changes_between_members_as_percent_of_their_mean_size": 29.7}}}]}